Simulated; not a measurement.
{"formula": "BaSrCu2O4", "space_group": "Amm2", "property": "Bader charges", "method": {"name": "r²SCAN+U (U = 3 eV on Cu), with Bader's analysis of the density", "program": "our DFT code", "known_error": "In our tests on over 100 crystals, our DFT code's and VASP's mean charges of an element differed by 0.01 e in the median, and by about 0.3 e at most, in perchlorates, where our DFT code's match a calculation with all the electrons."}, "notes": ["Sites are numbered by element in the order of the structure's list, and are given only where an element's atoms differ by 0.05 e or more.", "A Bader charge is not an oxidation state: in a salt it's usually smaller, and in an alloy it also counts how the atoms share the space.", "Our own script averages the atoms' charges, and gives any maximum of the density on a bond between two like atoms of a non-metal or metalloid to those atoms.", "The remaining notes are on the crystal's structure and ground state.", "In our tests on ten oxides and oxychlorides of divalent Cu, the gap in r²SCAN with a U missed measured ones by 0.4 eV on average, and was from 1.0 too narrow to 0.4 too wide.", "r²SCAN+U can choose the wrong magnetic order, or give one to a crystal that really has none."], "structure": {"cell": {"a": 3.974, "b": 3.771, "c": 16.493}, "sites": [["Ba", "2a", 0, 0, 0], ["Sr", "2b", 0.5, 0, 0.3329], ["Cu", "2a", 0, 0, 0.7291], ["Cu", "2b", 0.5, 0, 0.6072], ["O", "2a", 0, 0, 0.6152], ["O", "2a", 0, 0, 0.8433], ["O", "2b", 0.5, 0, 0.489], ["O", "2b", 0.5, 0, 0.7234]], "relaxed_in": "r²SCAN+U (U = 3 eV on Cu)", "starting_structure": "a calculated one from the Open Quantum Materials Database"}, "values": {"mean_charges_e": {"Ba": 1.51, "Sr": 1.59, "Cu": 1.02, "O": -1.29}, "charges_of_unlike_sites_e": {"O1": -1.2, "O2": -1.37, "O3": -1.36, "O4": -1.21}, "mean_basin_volumes_Å3": {"Ba": 22.6, "Sr": 17.5, "Cu": 12.8, "O": 14.5}}, "ground_state": {"method": "r²SCAN+U", "program": "our DFT code", "energy_above_hull_meV_per_atom": 21, "magnetic_order": "antiferromagnetic"}, "run_times": {"this_property": ["Our DFT code, r²SCAN+U single point with Bader charges (16 atoms, 196 k-points, spin-polarised): 66 s on 16 vCPUs (AMD EPYC)."]}}